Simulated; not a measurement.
{"formula": "CsBeScTe3", "space_group": "Cmcm", "property": "band gap", "method": {"name": "HSE06, without phonons or spin–orbit coupling, but for the values that name the coupling", "program": "dft", "known_error": "In our tests on 150 semiconductors to which it gave 1 to 4 eV, HSE06 missed the measured gap by 0.3 eV on average, and was up to about 1 eV too narrow in ionic ones."}, "notes": ["The change that spin–orbit coupling makes to the gap is from HSE06 made self-consistent with it.", "In our tests on 16 gaps under 4 eV, HSE06 with the coupling was 0.2 eV narrower than measured on average, and it can be 1 eV narrower in an ionic crystal.", "Coordinates of k are in the reciprocal axes of the conventional cell."], "structure": {"cell": {"a": 4.149, "b": 16.803, "c": 11.096}, "sites": [["Cs", "4c", 0, 0.2588, 0.25], ["Be", "4c", 0, 0.5378, 0.25], ["Sc", "4a", 0, 0, 0], ["Te", "4c", 0, 0.9478, 0.25], ["Te", "8f", 0, 0.3847, 0.5621]], "relaxed_in": "r²SCAN+rVV10", "starting_structure": "a calculated one from the Open Quantum Materials Database"}, "values": {"band_gap_eV": 1.63, "gap_type": "indirect", "valence_top_at": "Γ", "conduction_bottom_at": "zone-boundary point k = (0, 1, 0)", "least_direct_gap_eV": 1.69, "least_direct_gap_at": "Γ", "band_gap_with_spin_orbit_eV": 1.41, "least_direct_gap_with_spin_orbit_eV": 1.46}, "ground_state": {"method": "r²SCAN+rVV10", "program": "dft", "energy_above_hull_meV_per_atom": 0, "band_gap_eV": 1.18, "band_gap_with_spin_orbit_eV": 0.97, "magnetic_order": "none"}, "run_times": {"this_property": ["HSE06 single point with band energies (12 atoms, 60 k-points, bands at 3 k-points): 39 s on 32 vCPUs (Intel Xeon).", "HSE06 single point with band energies (12 atoms, 10 k-points, bands at 1 k-point): 14 s on 16 vCPUs (Intel Xeon).", "HSE06+SOC single point with band energies (12 atoms, 10 k-points, bands at 1 k-point): 43 s on 16 vCPUs (AMD EPYC).", "Together these used 36 vCPU-minutes."]}}